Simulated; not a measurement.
{"formula": "Ca5SeS4", "space_group": "C2/m", "property": "phonon spectrum", "method": {"name": "harmonic phonons by finite displacements in r²SCAN", "program": "The DFT code for the forces and phonopy 4.13 for the interpolation, with our own scripts for the force constants and sums", "known_error": "In our tests of r²SCAN on insulators without moments, the highest optical frequency at Γ, without any longitudinal shift, was typically 1.3% from the measured one (91 crystals) and the entropy at 298 K 1.2% (62), with nine in ten within about 6 and 4%, but one soft polar mode was 30% too low."}, "notes": ["The force constants are from frozen waves at 6 distinct wavevectors, on a superlattice that is at least 8 Å across.", "The LO–TO splitting is from Born charges and ε∞ found by perturbation theory with r²SCAN.", "The optical frequencies at Γ are without the shift of the longitudinal modes.", "On a superlattice under 10 Å across the displacements may be off by 5% or more, since it has few of the long waves on which they rest.", "The sums over the modes are given whether or not the crystal survives to each temperature, and leave out anharmonicity and thermal expansion.", "An instability between the calculated wavevectors could be missed, as could a weak one to a uniform strain.", "The Debye temperature is that of a Debye spectrum with the same mean frequency, and can lie far from the usual one, which rests on the sound waves.", "The dispersion's lines are in the reciprocal axes of the conventional cell, and run from Γ up to the wave that doubles the primitive cell. A point with * is interpolated, which is least sure for the lowest branches, and can make a real mode imaginary. At ζ = 0 the longitudinal modes have their shift for that direction. On a superlattice under 10 Å across, a low mode with * can be off by half or more, as one was in our test of HfVGe.", "Wavevectors q are in the reciprocal axes of the conventional cell.", "The remaining notes are on the crystal's structure and ground state.", "The gap in r²SCAN is typically 20 to 30% too narrow, by our tests."], "structure": {"cell": {"a": 13.471, "b": 4.06, "c": 9.952, "beta": 119.5}, "sites": [["Ca", "2a", 0, 0, 0], ["Ca", "4i", 0.2022, 0, 0.805], ["Ca", "4i", 0.3968, 0, 0.6038], ["Se", "2c", 0, 0, 0.5], ["S", "4i", 0.2004, 0, 0.298], ["S", "4i", 0.4006, 0, 0.0993]], "relaxed_in": "r²SCAN", "starting_structure": "a calculated one from the Alexandria database"}, "values": {"has_imaginary_modes": false, "highest_frequency_cm-1": 338, "optical_frequencies_at_gamma_cm-1": [106, 121, 123, 137, 140, 152, 160, 164, 172, 178, 185, 199, 205, 207, 214, 216, 219, 223, 223, 223, 223, 237, 244, 251, 258, 270, 280], "highest_longitudinal_frequency_at_gamma_cm-1": 338, "frequencies_at_zone_boundary_cm-1": {"q = (0, 0, 1/2)": [63, 67, 70, 76, 110, 123, 133, 148, 150, 160, 162, 168, 171, 172, 185, 200, 202, 214, 220, 221, 223, 225, 230, 234, 235, 251, 259, 274, 306, 328], "q = (1, 0, 1/2)": [81, 91, 92, 103, 108, 108, 117, 125, 143, 153, 160, 161, 171, 173, 190, 203, 205, 208, 216, 220, 225, 227, 228, 228, 238, 254, 257, 275, 305, 324], "q = (1, 0, 0)": [88, 97, 102, 108, 115, 117, 120, 124, 132, 140, 155, 167, 171, 180, 185, 200, 204, 207, 210, 210, 216, 223, 225, 228, 229, 242, 288, 302, 305, 317], "q = (1/2, 1/2, 0)": [106, 109, 124, 132, 140, 149, 153, 154, 160, 163, 171, 181, 183, 198, 198, 202, 207, 211, 217, 224, 226, 228, 229, 236, 237, 243, 246, 254, 269, 278], "q = (1/2, 1/2, 1/2)": [110, 118, 125, 133, 142, 152, 152, 158, 158, 162, 170, 176, 182, 182, 194, 201, 203, 214, 220, 222, 227, 230, 233, 236, 237, 246, 255, 260, 263, 275]}, "dispersion_cm-1": {"(ζ, 0, 0)": {"ζ = 0": [0, 0, 0, 106, 121, 123, 138, 140, 152, 160, 164, 172, 179, 186, 199, 205, 208, 214, 216, 220, 223, 223, 223, 236, 244, 251, 258, 267, 280, 337], "ζ = 1/2*": [52, 57, 85, 107, 118, 124, 125, 132, 135, 154, 155, 170, 177, 181, 199, 202, 204, 209, 215, 218, 222, 223, 226, 232, 234, 241, 265, 279, 305, 330], "ζ = 1": [88, 97, 102, 108, 115, 117, 120, 124, 132, 140, 155, 167, 171, 180, 185, 200, 204, 207, 210, 210, 216, 223, 225, 228, 229, 242, 288, 302, 305, 317]}, "(0, ζ, 0)": {"ζ = 0": [0, 0, 0, 106, 121, 123, 137, 140, 152, 160, 164, 173, 178, 185, 199, 205, 207, 214, 217, 219, 223, 223, 223, 237, 244, 251, 258, 270, 280, 335], "ζ = 1/2*": [110, 117, 119, 139, 140, 148, 151, 154, 161, 162, 166, 176, 183, 192, 193, 201, 205, 210, 220, 223, 229, 233, 234, 236, 241, 247, 247, 260, 262, 274], "ζ = 1": [88, 97, 102, 108, 115, 117, 120, 124, 132, 140, 155, 167, 171, 180, 185, 200, 204, 207, 210, 210, 216, 223, 225, 228, 229, 242, 288, 302, 305, 317]}, "(0, 0, ζ)": {"ζ = 0": [0, 0, 0, 106, 121, 123, 139, 140, 152, 160, 164, 172, 178, 186, 199, 205, 208, 214, 216, 223, 223, 223, 223, 236, 244, 249, 258, 266, 280, 338], "ζ = 1/4*": [35, 36, 62, 92, 102, 129, 139, 151, 155, 160, 163, 167, 172, 178, 188, 199, 209, 215, 219, 222, 223, 224, 229, 232, 236, 255, 257, 268, 295, 334], "ζ = 1/2": [63, 67, 70, 76, 110, 123, 133, 148, 150, 160, 162, 168, 171, 172, 185, 200, 202, 214, 220, 221, 223, 225, 230, 234, 235, 251, 259, 274, 306, 328]}}, "density_of_states": {"bin_width_cm-1": 20, "percent_of_modes": [0, 0, 1, 1, 3, 7, 8, 12, 10, 9, 13, 19, 9, 4, 3, 2, 1]}, "mean_frequency_cm-1": 191, "mean_frequency_by_element_cm-1": {"Ca": 184, "Se": 137, "S": 212}, "debye_temperature_of_the_mean_frequency_K": 366, "widest_gap_cm-1": 0, "zero_point_energy_meV_per_atom": 35.5, "vibrational_free_energy_meV_per_atom": {"50 K": 35, "100 K": 33, "200 K": 18, "298 K": -7, "600 K": -128, "1000 K": -347}, "vibrational_entropy_J_per_K_mol_atoms": {"50 K": 1.6, "100 K": 7.9, "200 K": 20.3, "298 K": 29.2, "600 K": 46.0, "1000 K": 58.6}, "isochoric_heat_capacity_J_per_K_mol_atoms": {"50 K": 4.5, "100 K": 13.9, "200 K": 21.2, "298 K": 23.1, "600 K": 24.5, "1000 K": 24.8}, "isochoric_specific_heat_at_298_K_J_per_g_K": 0.568, "mean_on_site_force_constant_N_per_m": {"Ca": 87, "Se": 98, "S": 89}, "rms_displacement_along_one_axis_at_298_K_Å": {"Ca": 0.09, "Se": 0.085, "S": 0.087}, "rms_displacement_along_one_axis_at_0_K_Å": {"Ca": 0.05, "Se": 0.042, "S": 0.052}, "rms_displacement_by_axis_at_298_K_Å": {"Ca": {"a": 0.09, "b": 0.089, "c": 0.09}, "Se": {"a": 0.084, "b": 0.085, "c": 0.084}, "S": {"a": 0.087, "b": 0.087, "c": 0.087}}}, "ground_state": {"method": "r²SCAN", "program": "dft", "energy_above_hull_meV_per_atom": 6, "magnetic_order": "none"}, "notes_on_the_results": {"notes": ["The zone's boundary is listed only where a wave doubles the cell. The softest mode there has 42% of its kinetic energy on Se, 41% on Ca and 17% on S, and moves the atoms mostly along b. Se moves furthest.", "The spectrum has no gap wider than 6 cm⁻¹."]}, "run_times": {"this_property": ["r²SCAN single point, 25 runs (10 atoms, 80 k-points): 15 to 21 s each on 4 vCPUs (AMD EPYC), summing to 7.5 min.", "r²SCAN single point, 66 runs (20 atoms, 40 k-points): 6 to 15 s each on 16 vCPUs (AMD EPYC), summing to 13 min.", "r²SCAN DFPT permittivity and Born charges with their ground state (10 atoms, 48 k-points, further k-points of its own for the field's response): 15 s on 16 vCPUs (AMD EPYC).", "phonopy, phonon spectrum and thermal properties from given force constants (10 atoms): 3 s on 4 vCPUs (AMD EPYC).", "phonopy, phonon density of states from given force constants (10 atoms): 2 s on 4 vCPUs (AMD EPYC).", "phonopy, phonon dispersion from given force constants (10 atoms): 2 s on 4 vCPUs (AMD EPYC).", "Together these used 4.1 vCPU-hours."]}}